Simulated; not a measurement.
{"formula": "YMg6Cu6", "space_group": "Immm", "property": "orbital make-up of the electronic states", "method": {"name": "r²SCAN, with Löwdin's projections of the states", "program": "our DFT code", "known_error": "In our tests on 61 crystals, our DFT code and VASP agreed within 0.05 eV on a centre and 1 point on a share nine times in ten, but another choice of orbitals often changes a share by 10 to 60% of itself, and typically moves a centre by 0.1 eV, or by 0.3 for an early metal's d and 0.7 for a metal's p."}, "notes": ["Our DFT code projects the states on free atoms' orbitals, made orthogonal by Löwdin's method, and our own script averages over energy, so counts and shares are approximate.", "A shell's centre is the mean energy of the middle 80% of its filled states, over all its element's atoms, and its marks are the means around their 10% and 90% points. Its count includes its share of the bonds, so a formally empty shell has one too.", "Energies are from the Fermi level, and states are counted down to −12 eV, or −17 for Y 4d. A shell may have gaps between its marks, so its centre is a mean and needn't be a level. Weight in a distant band can pull a mark far out, and the centre too.", "Densities of states are of both spins, and are converged to about 5%, except beside narrow peaks and in dips. Those at the Fermi level are averaged over about 0.1 eV, so beside a steep edge they take in its tail.", "The d shell of Y is wide enough to take in part of the neighbours' states, so its weight in the filled states and at the Fermi level can be too high."], "caution": "Some of these results are doubtful; see the notes after them.", "structure": {"cell": {"a": 5.152, "b": 9.081, "c": 9.175}, "sites": [["Y", "2a", 0, 0, 0], ["Mg", "4g", 0, 0.3385, 0], ["Mg", "4i", 0, 0, 0.3473], ["Mg", "4j", 0.5, 0, 0.1908], ["Cu", "4h", 0, 0.2729, 0.5], ["Cu", "8k", 0.25, 0.25, 0.25]], "relaxed_in": "r²SCAN", "starting_structure": "a calculated one from the Alexandria database"}, "values": {"filled_shells": {"Y 4d": {"electrons_per_atom": 2.7, "centre_eV": -1.75, "lower_mark_eV": -4.6, "upper_mark_eV": -0.2}, "Cu 3d": {"electrons_per_atom": 9.8, "centre_eV": -3.09, "lower_mark_eV": -3.9, "upper_mark_eV": -2.3}}, "states_at_the_fermi_level_per_eV_per_atom": 0.43, "mean_states_per_eV_per_atom_in_ranges_from_the_fermi_level": {"−1.5 to 0 eV": 0.42, "−0.3 to 0 eV": 0.47, "0 to 0.3 eV": 0.45, "0 to 1.5 eV": 0.36}, "shares_at_the_fermi_level_percent": {"Y 4d": 26, "Cu 3d": 9, "the rest": 64}, "states_at_the_fermi_level_per_eV_per_atom_of_its_element": {"Y 4d": 1.47, "Cu 3d": 0.087}}, "ground_state": {"method": "r²SCAN", "program": "our DFT code", "energy_above_hull_meV_per_atom": 53, "magnetic_order": "none"}, "notes_on_the_results": {"notes": ["Within 1.5 eV of the Fermi level the density of states, per eV and atom and averaged over about 0.1 eV, is highest (0.49) at −0.25 eV. Within 1.5 eV of the Fermi level it is lowest (0.24) at +1.00 eV.", "The rest of the states lies in shells that aren't named, such as most elements' outer s, or in no orbital, as between the atoms. At the Fermi level it is so large that the named shells are a poor description. Most metals' empty p shells aren't projected on, so their neighbours' counts and shares take in part of that weight."]}, "run_times": {"this_property": ["Our DFT code, r²SCAN single point with density of states (13 atoms, 8×8×8 k-mesh, 15×15×15 k-mesh for the density of states): 40 s on 16 vCPUs (AMD EPYC)."]}}